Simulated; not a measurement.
{"material": "amorphous Si₀.₈Ti₀.₂O₂ on 4H-SiC", "family": "amorphous insulators on GaN and silicon carbide", "design": {"channel": "4H-SiC", "host": "Si", "guest": "Ti", "share": 0.2, "nitrogen": 0}, "what": "one periodic stack of amorphous Si₀.₈Ti₀.₂O₂ and 4H-SiC(0001), with two interfaces", "formula": "Ti7C120H24O82Si148", "method": "Quenched from the melt with the learned potential PET-MAD, and partly relaxed in r²SCAN with the channel's inner planes held. The barriers use this stack's line-up, HSE06 edges for the channel, and dielectric-dependent PBE0 edges for the vibrating glass. The channel is two mirrored halves, whose backs are capped with hydrogen and face each other across a gap.", "check_against_measurements": {"summary": "Barriers for holes were compared with 18 photoemission values from three groups, mostly of simple oxides on GaN. A change of insulator within one group's values was 0.63 eV off, against 1.03 eV for predicting no change, but among the metal oxides alone it was hardly better than predicting no change. Barriers for electrons failed the same check (1.6 eV off, no better than no change), and oxynitrides, the interface's own dipole and the other properties are unchecked.", "properties": {"barrier for holes": {"bar": "missed, with an error in a change of 0.63 eV, where 0.5 was allowed and predicting no change gives 1.03", "least_change_taken_as_resolved": "0.65 eV"}}, "failed": {"barrier for electrons": "an error in a change of 1.63 eV, against a bar of 0.50 and 1.60 for predicting no change"}}, "known_limit": "Against 12 measured cases on GaN and SiC, ten of this method's conduction edges were within about 0.8 eV, as often high as low. MgO's was about 3 eV too low, and that of an oxide of Al and Ti 1.5 eV too high. So a change in the barrier for electrons between insulators was no better than predicting none.", "caveats": ["By our own rule, a cell is partly crystallised if its cations' strongest Bragg peak is over half a perfect crystal's. Glassy ones have 0.15 to 0.4 of it, and some lie between.", "The hybrid's gaps of these glasses can miss those of real films by about 2 eV either way. Silica's is 9.9 eV against a measured 8.9 (Afanas'ev and Stesmans, 2000), and MgO's barriers on GaN are 2.3 eV for holes and 0.1 for electrons, against a measured 1.2 and 2.8 (Supardan and colleagues, 2019)."], "against_photoemission": "This very pair wasn't compared. In the check's SiO₂ on 4H-SiC, the insulator's conduction edge over the channel's valence edge is 0.13 eV above one group's measured value, and the barrier for holes is 0.88 eV above one group's measured value. This design may miss by another amount.", "quench_ps": 13.8, "partly_crystallised": false, "strongest_bragg_peak_of_the_cations": 0.206, "barriers_ev": {"electrons": 1.41, "holes": 3.211}, "r2scan_gap_at_one_k_point_ev": 2.544, "largest_force_left_ev_angstrom": 0.097, "structure_from_learned_potential": {"lattice_angstrom": [[9.228, 5.328, 0.0], [-9.228, 5.328, 0.0], [0.0, 0.0, 46.038]], "sites_fractional": [["Si", 0.0014, 0.5011, 0.5958], ["Si", 0.1592, 0.8328, 0.5984], ["Si", 0.0016, 0.0069, 0.5958], ["Si", 0.1673, 0.3383, 0.5934], ["Si", 0.3336, 0.6665, 0.5956], ["Si", 0.3287, 0.1745, 0.5969], ["Si", 0.5067, 0.5015, 0.5954], ["Si", 0.6649, 0.8333, 0.5921], ["Si", 0.5002, 0.9976, 0.5965], ["Si", 0.6632, 0.3251, 0.5955], ["Si", 0.8299, 0.6708, 0.5955], ["Si", 0.8348, 0.1679, 0.5927], ["C", 0.167, 0.67, 0.5828], ["C", 0.3306, 0.002, 0.5854], ["C", 0.1652, 0.1705, 0.5808], ["C", 0.3381, 0.5028, 0.5818], ["C", 0.4954, 0.8322, 0.5811], ["C", 0.4994, 0.3321, 0.5822], ["C", 0.6661, 0.6669, 0.58], ["C", 0.8346, 0.0006, 0.581], ["C", 0.6644, 0.1622, 0.5805], ["C", 0.8321, 0.5002, 0.5837], ["C", 0.9986, 0.8365, 0.5826], ["C", 0.0005, 0.3367, 0.5804], ["Si", 0.1669, 0.6678, 0.5411], ["Si", 0.3326, 0.0003, 0.542], ["Si", 0.1665, 0.1672, 0.5403], ["Si", 0.3347, 0.5008, 0.5406], ["Si", 0.4983, 0.8329, 0.5403], ["Si", 0.4995, 0.3327, 0.5409], ["Si", 0.6664, 0.6661, 0.5399], ["Si", 0.8341, 0.0001, 0.5401], ["Si", 0.6656, 0.1655, 0.5402], ["Si", 0.8331, 0.4999, 0.5414], ["Si", 0.9999, 0.834, 0.5411], ["Si", 0.0, 0.3342, 0.54], ["C", 0.1667, 0.5, 0.527], ["C", 0.3333, 0.8333, 0.527], ["C", 0.1667, 1.0, 0.527], ["C", 0.3333, 0.3333, 0.527], ["C", 0.5, 0.6667, 0.527], ["C", 0.5, 0.1667, 0.527], ["C", 0.6667, 0.5, 0.527], ["C", 0.8333, 0.8333, 0.527], ["C", 0.6667, 1.0, 0.527], ["C", 0.8333, 0.3333, 0.527], ["C", 0.0, 0.6667, 0.527], ["C", 0.0, 0.1667, 0.527], ["Si", 0.1667, 0.5, 0.4859], ["Si", 0.3333, 0.8333, 0.4859], ["Si", 0.1667, 1.0, 0.4859], ["Si", 0.3333, 0.3333, 0.4859], ["Si", 0.5, 0.6667, 0.4859], ["Si", 0.5, 0.1667, 0.4859], ["Si", 0.6667, 0.5, 0.4859], ["Si", 0.8333, 0.8333, 0.4859], ["Si", 0.6667, 1.0, 0.4859], ["Si", 0.8333, 0.3333, 0.4859], ["Si", 0.0, 0.6667, 0.4859], ["Si", 0.0, 0.1667, 0.4859], ["C", 0.1667, 0.6667, 0.4722], ["C", 0.3333, 0.0, 0.4722], ["C", 0.1667, 0.1667, 0.4722], ["C", 0.3333, 0.5, 0.4722], ["C", 0.5, 0.8333, 0.4722], ["C", 0.5, 0.3333, 0.4722], ["C", 0.6667, 0.6667, 0.4722], ["C", 0.8333, 0.0, 0.4722], ["C", 0.6667, 0.1667, 0.4722], ["C", 0.8333, 0.5, 0.4722], ["C", 0.0, 0.8333, 0.4722], ["C", 0.0, 0.3333, 0.4722], ["Si", 0.1667, 0.6667, 0.4312], ["Si", 0.3333, 0.0, 0.4312], ["Si", 0.1667, 0.1667, 0.4312], ["Si", 0.3333, 0.5, 0.4312], ["Si", 0.5, 0.8333, 0.4312], ["Si", 0.5, 0.3333, 0.4312], ["Si", 0.6667, 0.6667, 0.4312], ["Si", 0.8333, 0.0, 0.4312], ["Si", 0.6667, 0.1667, 0.4312], ["Si", 0.8333, 0.5, 0.4312], ["Si", 0.0, 0.8333, 0.4312], ["Si", 0.0, 0.3333, 0.4312], ["C", 1.0, 0.5, 0.4176], ["C", 0.1667, 0.8333, 0.4176], ["C", 0.0, 0.0, 0.4176], ["C", 0.1667, 0.3333, 0.4176], ["C", 0.3333, 0.6667, 0.4176], ["C", 0.3333, 0.1667, 0.4176], ["C", 0.5, 0.5, 0.4176], ["C", 0.6667, 0.8333, 0.4176], ["C", 0.5, 1.0, 0.4176], ["C", 0.6667, 0.3333, 0.4176], ["C", 0.8333, 0.6667, 0.4176], ["C", 0.8333, 0.1667, 0.4176], ["Si", 1.0, 0.5, 0.3765], ["Si", 0.1667, 0.8333, 0.3765], ["Si", 0.0, 0.0, 0.3765], ["Si", 0.1667, 0.3333, 0.3765], ["Si", 0.3333, 0.6667, 0.3765], ["Si", 0.3333, 0.1667, 0.3765], ["Si", 0.5, 0.5, 0.3765], ["Si", 0.6667, 0.8333, 0.3765], ["Si", 0.5, 1.0, 0.3765], ["Si", 0.6667, 0.3333, 0.3765], ["Si", 0.8333, 0.6667, 0.3765], ["Si", 0.8333, 0.1667, 0.3765], ["C", 0.1667, 0.6667, 0.3628], ["C", 0.3333, 0.0, 0.3628], ["C", 0.1667, 0.1667, 0.3628], ["C", 0.3333, 0.5, 0.3628], ["C", 0.5, 0.8333, 0.3628], ["C", 0.5, 0.3333, 0.3628], ["C", 0.6667, 0.6667, 0.3628], ["C", 0.8333, 0.0, 0.3628], ["C", 0.6667, 0.1667, 0.3628], ["C", 0.8333, 0.5, 0.3628], ["C", 0.0, 0.8333, 0.3628], ["C", 0.0, 0.3333, 0.3628], ["H", 0.1667, 0.6667, 0.3396], ["H", 0.3333, 0.0, 0.3396], ["H", 0.1667, 0.1667, 0.3396], ["H", 0.3333, 0.5, 0.3396], ["H", 0.5, 0.8333, 0.3396], ["H", 0.5, 0.3333, 0.3396], ["H", 0.6667, 0.6667, 0.3396], ["H", 0.8333, 0.0, 0.3396], ["H", 0.6667, 0.1667, 0.3396], ["H", 0.8333, 0.5, 0.3396], ["H", 0.0, 0.8333, 0.3396], ["H", 0.0, 0.3333, 0.3396], ["Si", 0.0025, 0.5061, 0.9993], ["Si", 0.1663, 0.835, 0.9998], ["Si", 0.001, 0.0066, 0.998], ["Si", 0.1702, 0.3374, 0.0002], ["Si", 0.3312, 0.6709, 0.0001], ["Si", 0.3347, 0.1713, 0.0006], ["Si", 0.4992, 0.5022, 0.0018], ["Si", 0.6641, 0.8372, 0.0016], ["Si", 0.5021, 0.0063, 0.0004], ["Si", 0.667, 0.3318, 0.001], ["Si", 0.8254, 0.6658, 0.9962], ["Si", 0.8318, 0.1689, 0.0002], ["C", 0.166, 0.6698, 0.0147], ["C", 0.3321, 0.0029, 0.013], ["C", 0.1662, 0.1687, 0.0138], ["C", 0.3333, 0.5049, 0.0142], ["C", 0.4972, 0.8362, 0.0139], ["C", 0.5017, 0.3357, 0.0145], ["C", 0.6662, 0.6694, 0.0133], ["C", 0.8346, 0.0033, 0.0132], ["C", 0.6681, 0.1683, 0.0153], ["C", 0.8335, 0.5041, 0.012], ["C", 0.9959, 0.8344, 0.0106], ["C", 0.0013, 0.3369, 0.0122], ["Si", 0.1665, 0.6671, 0.055], ["Si", 0.3331, 0.0005, 0.0545], ["Si", 0.1662, 0.1666, 0.0547], ["Si", 0.3331, 0.501, 0.055], ["Si", 0.4991, 0.8337, 0.0548], ["Si", 0.5002, 0.3334, 0.0551], ["Si", 0.6672, 0.667, 0.0546], ["Si", 0.8341, 0.0009, 0.0545], ["Si", 0.667, 0.1668, 0.0553], ["Si", 0.8337, 0.5015, 0.054], ["Si", 0.9987, 0.8331, 0.0535], ["Si", 0.0003, 0.3342, 0.0542], ["C", 0.1667, 0.5, 0.0682], ["C", 0.3333, 0.8333, 0.0682], ["C", 0.1667, 1.0, 0.0682], ["C", 0.3333, 0.3333, 0.0682], ["C", 0.5, 0.6667, 0.0682], ["C", 0.5, 0.1667, 0.0682], ["C", 0.6667, 0.5, 0.0682], ["C", 0.8333, 0.8333, 0.0682], ["C", 0.6667, 1.0, 0.0682], ["C", 0.8333, 0.3333, 0.0682], ["C", 0.0, 0.6667, 0.0682], ["C", 0.0, 0.1667, 0.0682], ["Si", 0.1667, 0.5, 0.1094], ["Si", 0.3333, 0.8333, 0.1094], ["Si", 0.1667, 1.0, 0.1094], ["Si", 0.3333, 0.3333, 0.1094], ["Si", 0.5, 0.6667, 0.1094], ["Si", 0.5, 0.1667, 0.1094], ["Si", 0.6667, 0.5, 0.1094], ["Si", 0.8333, 0.8333, 0.1094], ["Si", 0.6667, 1.0, 0.1094], ["Si", 0.8333, 0.3333, 0.1094], ["Si", 0.0, 0.6667, 0.1094], ["Si", 0.0, 0.1667, 0.1094], ["C", 0.1667, 0.6667, 0.1231], ["C", 0.3333, 0.0, 0.1231], ["C", 0.1667, 0.1667, 0.1231], ["C", 0.3333, 0.5, 0.1231], ["C", 0.5, 0.8333, 0.1231], ["C", 0.5, 0.3333, 0.1231], ["C", 0.6667, 0.6667, 0.1231], ["C", 0.8333, 0.0, 0.1231], ["C", 0.6667, 0.1667, 0.1231], ["C", 0.8333, 0.5, 0.1231], ["C", 0.0, 0.8333, 0.1231], ["C", 0.0, 0.3333, 0.1231], ["Si", 0.1667, 0.6667, 0.1641], ["Si", 0.3333, 0.0, 0.1641], ["Si", 0.1667, 0.1667, 0.1641], ["Si", 0.3333, 0.5, 0.1641], ["Si", 0.5, 0.8333, 0.1641], ["Si", 0.5, 0.3333, 0.1641], ["Si", 0.6667, 0.6667, 0.1641], ["Si", 0.8333, 0.0, 0.1641], ["Si", 0.6667, 0.1667, 0.1641], ["Si", 0.8333, 0.5, 0.1641], ["Si", 0.0, 0.8333, 0.1641], ["Si", 0.0, 0.3333, 0.1641], ["C", 1.0, 0.5, 0.1776], ["C", 0.1667, 0.8333, 0.1776], ["C", 0.0, 0.0, 0.1776], ["C", 0.1667, 0.3333, 0.1776], ["C", 0.3333, 0.6667, 0.1776], ["C", 0.3333, 0.1667, 0.1776], ["C", 0.5, 0.5, 0.1776], ["C", 0.6667, 0.8333, 0.1776], ["C", 0.5, 1.0, 0.1776], ["C", 0.6667, 0.3333, 0.1776], ["C", 0.8333, 0.6667, 0.1776], ["C", 0.8333, 0.1667, 0.1776], ["Si", 1.0, 0.5, 0.2188], ["Si", 0.1667, 0.8333, 0.2188], ["Si", 0.0, 0.0, 0.2188], ["Si", 0.1667, 0.3333, 0.2188], ["Si", 0.3333, 0.6667, 0.2188], ["Si", 0.3333, 0.1667, 0.2188], ["Si", 0.5, 0.5, 0.2188], ["Si", 0.6667, 0.8333, 0.2188], ["Si", 0.5, 1.0, 0.2188], ["Si", 0.6667, 0.3333, 0.2188], ["Si", 0.8333, 0.6667, 0.2188], ["Si", 0.8333, 0.1667, 0.2188], ["C", 0.1667, 0.6667, 0.2325], ["C", 0.3333, 0.0, 0.2325], ["C", 0.1667, 0.1667, 0.2325], ["C", 0.3333, 0.5, 0.2325], ["C", 0.5, 0.8333, 0.2325], ["C", 0.5, 0.3333, 0.2325], ["C", 0.6667, 0.6667, 0.2325], ["C", 0.8333, 0.0, 0.2325], ["C", 0.6667, 0.1667, 0.2325], ["C", 0.8333, 0.5, 0.2325], ["C", 0.0, 0.8333, 0.2325], ["C", 0.0, 0.3333, 0.2325], ["H", 0.1667, 0.6667, 0.2557], ["H", 0.3333, 0.0, 0.2557], ["H", 0.1667, 0.1667, 0.2557], ["H", 0.3333, 0.5, 0.2557], ["H", 0.5, 0.8333, 0.2557], ["H", 0.5, 0.3333, 0.2557], ["H", 0.6667, 0.6667, 0.2557], ["H", 0.8333, 0.0, 0.2557], ["H", 0.6667, 0.1667, 0.2557], ["H", 0.8333, 0.5, 0.2557], ["H", 0.0, 0.8333, 0.2557], ["H", 0.0, 0.3333, 0.2557], ["O", 0.1541, 0.6113, 0.8612], ["Si", 0.1588, 0.1322, 0.6529], ["Si", 0.3901, 0.4383, 0.7857], ["O", 0.4027, 0.3661, 0.8157], ["Si", 0.1395, 0.8595, 0.6685], ["O", 0.5177, 0.9879, 0.6322], ["O", 0.3031, 0.4022, 0.7158], ["O", 0.1647, 0.6847, 0.916], ["O", 0.6642, 0.0698, 0.8029], ["O", 0.0053, 0.8574, 0.7472], ["O", 0.0303, 0.5048, 0.6313], ["Si", 0.6821, 0.1989, 0.7112], ["O", 0.4777, 0.154, 0.8966], ["O", 0.3112, 0.1618, 0.7327], ["Ti", 0.6798, 0.9274, 0.7201], ["Si", 0.2286, 0.2898, 0.8939], ["Si", 0.2149, 0.5059, 0.8532], ["O", 0.1595, 0.4772, 0.6795], ["O", 0.1818, 0.0016, 0.786], ["Ti", 0.4406, 0.2819, 0.8455], ["O", 0.5224, 0.3937, 0.7047], ["O", 0.8401, 0.6755, 0.9022], ["O", 0.1696, 0.3608, 0.6289], ["O", 0.3394, 0.1967, 0.9652], ["O", 0.5105, 0.0745, 0.7037], ["Si", 0.6742, 0.593, 0.6525], ["O", 0.9514, 0.281, 0.7851], ["O", 0.3129, 0.6754, 0.9641], ["O", 0.8232, 0.9742, 0.9191], ["O", 0.274, 0.8372, 0.6778], ["O", 0.074, 0.7899, 0.8708], ["O", 0.8997, 0.8817, 0.8005], ["O", 0.3208, 0.6463, 0.6327], ["Si", 0.6485, 0.1505, 0.8313], ["O", 0.2276, 0.4314, 0.8824], ["O", 0.8128, 0.6807, 0.6305], ["O", 0.6286, 0.4399, 0.9226], ["O", 0.0194, 0.1008, 0.7627], ["O", 0.0202, 0.0353, 0.6312], ["O", 0.6233, 0.686, 0.6728], ["Si", 0.9543, 0.8198, 0.8849], ["O", 0.3778, 0.6094, 0.8405], ["Ti", 0.6898, 0.1537, 0.6488], ["Si", 0.8341, 0.9169, 0.8296], ["Si", 0.3445, 0.3432, 0.9527], ["O", 0.7335, 0.5103, 0.6731], ["O", 0.4334, 0.821, 0.803], ["O", 0.6571, 0.816, 0.8278], ["Ti", 0.641, 0.8546, 0.9288], ["O", 0.2798, 0.8677, 0.7325], ["O", 0.6545, 0.8422, 0.9667], ["O", 0.3541, 0.3472, 0.9184], ["Ti", 0.2983, 0.0164, 0.7553], ["O", 0.7651, 0.2587, 0.6806], ["O", 0.4703, 0.4048, 0.7596], ["Si", 0.7195, 0.6116, 0.9278], ["O", 0.119, 0.2174, 0.6774], ["O", 0.3467, 0.8775, 0.8792], ["O", 0.476, 0.8123, 0.7023], ["O", 0.7978, 0.656, 0.9604], ["Si", 0.1501, 0.3467, 0.7003], ["O", 0.6551, 0.2902, 0.63], ["Si", 0.0604, 0.269, 0.7623], ["Si", 0.6187, 0.3244, 0.8988], ["O", 0.1992, 0.3426, 0.965], ["O", 0.6092, 0.0533, 0.8606], ["O", 0.0268, 0.532, 0.9638], ["O", 0.884, 0.8704, 0.8593], ["O", 0.1908, 0.0275, 0.6728], ["O", 0.5693, 0.9755, 0.915], ["O", 0.6024, 0.3898, 0.8677], ["Si", 0.9042, 0.7867, 0.7184], ["O", 0.7535, 0.1178, 0.728], ["O", 0.9037, 0.0932, 0.8298], ["O", 0.5338, 0.5041, 0.6306], ["O", 0.4673, 0.0484, 0.7697], ["O", 0.1001, 0.3784, 0.8322], ["O", 0.0417, 0.9386, 0.91], ["Si", 0.9915, 0.037, 0.9275], ["O", 0.7377, 0.2818, 0.9099], ["O", 0.8403, 0.174, 0.6281], ["O", 0.0072, 0.0246, 0.9624], ["O", 0.6505, 0.8262, 0.6266], ["Si", 0.169, 0.6768, 0.9506], ["O", 0.5968, 0.8888, 0.7566], ["Si", 0.9417, 0.2578, 0.8203], ["O", 0.0442, 0.3094, 0.7285], ["Si", 0.1849, 0.7418, 0.8826], ["O", 0.6715, 0.3141, 0.966], ["O", 0.1699, 0.819, 0.9643], ["O", 0.5136, 0.1798, 0.8276], ["Si", 0.4988, 0.0159, 0.8876], ["O", 0.1271, 0.8196, 0.6337], ["Si", 0.6954, 0.4713, 0.7074], ["Ti", 0.5642, 0.8128, 0.6608], ["O", 0.3037, 0.1994, 0.6314], ["O", 0.7135, 0.3495, 0.7257], ["O", 0.0796, 0.1927, 0.9118], ["Si", 0.4904, 0.7165, 0.8163], ["O", 0.5176, 0.0264, 0.9655], ["O", 0.8174, 0.8767, 0.7159], ["O", 0.4803, 0.6112, 0.7899], ["O", 0.6946, 0.9823, 0.675], ["Si", 0.0198, 0.9596, 0.7753], ["Si", 0.3854, 0.8989, 0.705], ["Si", 0.5392, 0.9549, 0.7817], ["O", 0.8227, 0.169, 0.9644], ["Si", 0.1684, 0.4981, 0.6449], ["O", 0.9974, 0.7828, 0.6901], ["Si", 0.3981, 0.3363, 0.7286], ["Ti", 0.6771, 0.1731, 0.9446], ["O", 0.7854, 0.6197, 0.7254], ["O", 0.815, 0.285, 0.8337], ["O", 0.2233, 0.3733, 0.7751], ["O", 0.2745, 0.2181, 0.8679], ["O", 0.4841, 0.4866, 0.9663], ["O", 0.6153, 0.6795, 0.9198]]}, "structure_after_r2scan": {"lattice_angstrom": [[9.228, 5.328, 0.0], [-9.228, 5.328, 0.0], [0.0, 0.0, 46.038]], "sites_fractional": [["Si", 0.002, 0.4987, 0.5958], ["Si", 0.1606, 0.8299, 0.5982], ["Si", 0.002, 0.0038, 0.5957], ["Si", 0.1674, 0.3351, 0.5934], ["Si", 0.3329, 0.6634, 0.596], ["Si", 0.3289, 0.1711, 0.5964], ["Si", 0.5076, 0.4987, 0.5957], ["Si", 0.6636, 0.8307, 0.5934], ["Si", 0.4993, 0.9976, 0.5959], ["Si", 0.6654, 0.3282, 0.5941], ["Si", 0.8314, 0.6682, 0.5954], ["Si", 0.8354, 0.166, 0.5927], ["C", 0.1672, 0.6676, 0.5828], ["C", 0.33, 0.9999, 0.5847], ["C", 0.1652, 0.1681, 0.5807], ["C", 0.3388, 0.5007, 0.5821], ["C", 0.4956, 0.8309, 0.5816], ["C", 0.4991, 0.3303, 0.5817], ["C", 0.6668, 0.6659, 0.5806], ["C", 0.8336, 0.9977, 0.5815], ["C", 0.6655, 0.1628, 0.5803], ["C", 0.8343, 0.5, 0.583], ["C", 0.9995, 0.8342, 0.5828], ["C", 0.0007, 0.3344, 0.5804], ["Si", 0.1669, 0.6673, 0.5412], ["Si", 0.3324, 0.9998, 0.5418], ["Si", 0.1663, 0.1668, 0.5403], ["Si", 0.3352, 0.5005, 0.5408], ["Si", 0.4983, 0.8325, 0.5406], ["Si", 0.4992, 0.3324, 0.5407], ["Si", 0.6665, 0.6662, 0.5402], ["Si", 0.8337, 0.9993, 0.5404], ["Si", 0.6659, 0.1656, 0.5401], ["Si", 0.834, 0.5001, 0.5411], ["Si", 1.0, 0.8336, 0.5412], ["Si", 0.0, 0.3338, 0.54], ["C", 0.1667, 0.5, 0.527], ["C", 0.3333, 0.8333, 0.527], ["C", 0.1667, 1.0, 0.527], ["C", 0.3333, 0.3333, 0.527], ["C", 0.5, 0.6667, 0.527], ["C", 0.5, 0.1667, 0.527], ["C", 0.6667, 0.5, 0.527], ["C", 0.8333, 0.8333, 0.527], ["C", 0.6667, 1.0, 0.527], ["C", 0.8333, 0.3333, 0.527], ["C", 0.0, 0.6667, 0.527], ["C", 0.0, 0.1667, 0.527], ["Si", 0.1667, 0.5, 0.4859], ["Si", 0.3333, 0.8333, 0.4859], ["Si", 0.1667, 1.0, 0.4859], ["Si", 0.3333, 0.3333, 0.4859], ["Si", 0.5, 0.6667, 0.4859], ["Si", 0.5, 0.1667, 0.4859], ["Si", 0.6667, 0.5, 0.4859], ["Si", 0.8333, 0.8333, 0.4859], ["Si", 0.6667, 1.0, 0.4859], ["Si", 0.8333, 0.3333, 0.4859], ["Si", 0.0, 0.6667, 0.4859], ["Si", 0.0, 0.1667, 0.4859], ["C", 0.1667, 0.6667, 0.4722], ["C", 0.3333, 0.0, 0.4722], ["C", 0.1667, 0.1667, 0.4722], ["C", 0.3333, 0.5, 0.4722], ["C", 0.5, 0.8333, 0.4722], ["C", 0.5, 0.3333, 0.4722], ["C", 0.6667, 0.6667, 0.4722], ["C", 0.8333, 0.0, 0.4722], ["C", 0.6667, 0.1667, 0.4722], ["C", 0.8333, 0.5, 0.4722], ["C", 0.0, 0.8333, 0.4722], ["C", 0.0, 0.3333, 0.4722], ["Si", 0.1667, 0.6667, 0.4312], ["Si", 0.3333, 0.0, 0.4312], ["Si", 0.1667, 0.1667, 0.4312], ["Si", 0.3333, 0.5, 0.4312], ["Si", 0.5, 0.8333, 0.4312], ["Si", 0.5, 0.3333, 0.4312], ["Si", 0.6667, 0.6667, 0.4312], ["Si", 0.8333, 0.0, 0.4312], ["Si", 0.6667, 0.1667, 0.4312], ["Si", 0.8333, 0.5, 0.4312], ["Si", 0.0, 0.8333, 0.4312], ["Si", 0.0, 0.3333, 0.4312], ["C", 1.0, 0.5, 0.4176], ["C", 0.1667, 0.8333, 0.4176], ["C", 0.0, 0.0, 0.4176], ["C", 0.1667, 0.3333, 0.4176], ["C", 0.3333, 0.6667, 0.4176], ["C", 0.3333, 0.1667, 0.4176], ["C", 0.5, 0.5, 0.4176], ["C", 0.6667, 0.8333, 0.4176], ["C", 0.5, 1.0, 0.4176], ["C", 0.6667, 0.3333, 0.4176], ["C", 0.8333, 0.6667, 0.4176], ["C", 0.8333, 0.1667, 0.4176], ["Si", 1.0, 0.5, 0.3765], ["Si", 0.1667, 0.8333, 0.3765], ["Si", 0.0, 0.0, 0.3765], ["Si", 0.1667, 0.3333, 0.3765], ["Si", 0.3333, 0.6667, 0.3765], ["Si", 0.3333, 0.1667, 0.3765], ["Si", 0.5, 0.5, 0.3765], ["Si", 0.6667, 0.8333, 0.3765], ["Si", 0.5, 1.0, 0.3765], ["Si", 0.6667, 0.3333, 0.3765], ["Si", 0.8333, 0.6667, 0.3765], ["Si", 0.8333, 0.1667, 0.3765], ["C", 0.1667, 0.6667, 0.3628], ["C", 0.3333, 0.0, 0.3628], ["C", 0.1667, 0.1667, 0.3628], ["C", 0.3333, 0.5, 0.3628], ["C", 0.5, 0.8333, 0.3628], ["C", 0.5, 0.3333, 0.3628], ["C", 0.6667, 0.6667, 0.3628], ["C", 0.8333, 0.0, 0.3628], ["C", 0.6667, 0.1667, 0.3628], ["C", 0.8333, 0.5, 0.3628], ["C", 0.0, 0.8333, 0.3628], ["C", 0.0, 0.3333, 0.3628], ["H", 0.1667, 0.6667, 0.3396], ["H", 0.3333, 0.0, 0.3396], ["H", 0.1667, 0.1667, 0.3396], ["H", 0.3333, 0.5, 0.3396], ["H", 0.5, 0.8333, 0.3396], ["H", 0.5, 0.3333, 0.3396], ["H", 0.6667, 0.6667, 0.3396], ["H", 0.8333, 0.0, 0.3396], ["H", 0.6667, 0.1667, 0.3396], ["H", 0.8333, 0.5, 0.3396], ["H", 0.0, 0.8333, 0.3396], ["H", 0.0, 0.3333, 0.3396], ["Si", 0.0028, 0.5039, 0.9994], ["Si", 0.1664, 0.8324, 0.9997], ["Si", 0.0016, 0.0037, 0.9982], ["Si", 0.1704, 0.3351, 0.0002], ["Si", 0.3317, 0.6686, 0.0004], ["Si", 0.3345, 0.1689, 0.0009], ["Si", 0.4992, 0.4999, 0.0016], ["Si", 0.6647, 0.835, 0.0015], ["Si", 0.5023, 0.0041, 0.0004], ["Si", 0.6674, 0.3301, 0.0011], ["Si", 0.8257, 0.6629, 0.9965], ["Si", 0.8328, 0.1668, 0.0005], ["C", 0.1663, 0.6679, 0.0147], ["C", 0.3322, 0.0006, 0.013], ["C", 0.1659, 0.1665, 0.0139], ["C", 0.3336, 0.503, 0.0142], ["C", 0.4981, 0.8345, 0.0139], ["C", 0.5021, 0.334, 0.0145], ["C", 0.6663, 0.6674, 0.0132], ["C", 0.8352, 0.001, 0.0133], ["C", 0.6684, 0.1665, 0.0154], ["C", 0.8339, 0.5021, 0.0121], ["C", 0.9965, 0.8322, 0.0106], ["C", 0.0018, 0.3352, 0.0123], ["Si", 0.1665, 0.6668, 0.055], ["Si", 0.333, 1.0, 0.0544], ["Si", 0.166, 0.1662, 0.0546], ["Si", 0.3331, 0.5007, 0.0549], ["Si", 0.4992, 0.8334, 0.0548], ["Si", 0.5005, 0.3331, 0.055], ["Si", 0.667, 0.6665, 0.0545], ["Si", 0.8341, 0.0004, 0.0545], ["Si", 0.6669, 0.1664, 0.0553], ["Si", 0.8337, 0.501, 0.054], ["Si", 0.9987, 0.8326, 0.0534], ["Si", 0.0005, 0.3338, 0.0542], ["C", 0.1667, 0.5, 0.0682], ["C", 0.3333, 0.8333, 0.0682], ["C", 0.1667, 1.0, 0.0682], ["C", 0.3333, 0.3333, 0.0682], ["C", 0.5, 0.6667, 0.0682], ["C", 0.5, 0.1667, 0.0682], ["C", 0.6667, 0.5, 0.0682], ["C", 0.8333, 0.8333, 0.0682], ["C", 0.6667, 1.0, 0.0682], ["C", 0.8333, 0.3333, 0.0682], ["C", 0.0, 0.6667, 0.0682], ["C", 0.0, 0.1667, 0.0682], ["Si", 0.1667, 0.5, 0.1094], ["Si", 0.3333, 0.8333, 0.1094], ["Si", 0.1667, 1.0, 0.1094], ["Si", 0.3333, 0.3333, 0.1094], ["Si", 0.5, 0.6667, 0.1094], ["Si", 0.5, 0.1667, 0.1094], ["Si", 0.6667, 0.5, 0.1094], ["Si", 0.8333, 0.8333, 0.1094], ["Si", 0.6667, 1.0, 0.1094], ["Si", 0.8333, 0.3333, 0.1094], ["Si", 0.0, 0.6667, 0.1094], ["Si", 0.0, 0.1667, 0.1094], ["C", 0.1667, 0.6667, 0.1231], ["C", 0.3333, 0.0, 0.1231], ["C", 0.1667, 0.1667, 0.1231], ["C", 0.3333, 0.5, 0.1231], ["C", 0.5, 0.8333, 0.1231], ["C", 0.5, 0.3333, 0.1231], ["C", 0.6667, 0.6667, 0.1231], ["C", 0.8333, 0.0, 0.1231], ["C", 0.6667, 0.1667, 0.1231], ["C", 0.8333, 0.5, 0.1231], ["C", 0.0, 0.8333, 0.1231], ["C", 0.0, 0.3333, 0.1231], ["Si", 0.1667, 0.6667, 0.1641], ["Si", 0.3333, 0.0, 0.1641], ["Si", 0.1667, 0.1667, 0.1641], ["Si", 0.3333, 0.5, 0.1641], ["Si", 0.5, 0.8333, 0.1641], ["Si", 0.5, 0.3333, 0.1641], ["Si", 0.6667, 0.6667, 0.1641], ["Si", 0.8333, 0.0, 0.1641], ["Si", 0.6667, 0.1667, 0.1641], ["Si", 0.8333, 0.5, 0.1641], ["Si", 0.0, 0.8333, 0.1641], ["Si", 0.0, 0.3333, 0.1641], ["C", 1.0, 0.5, 0.1776], ["C", 0.1667, 0.8333, 0.1776], ["C", 0.0, 0.0, 0.1776], ["C", 0.1667, 0.3333, 0.1776], ["C", 0.3333, 0.6667, 0.1776], ["C", 0.3333, 0.1667, 0.1776], ["C", 0.5, 0.5, 0.1776], ["C", 0.6667, 0.8333, 0.1776], ["C", 0.5, 1.0, 0.1776], ["C", 0.6667, 0.3333, 0.1776], ["C", 0.8333, 0.6667, 0.1776], ["C", 0.8333, 0.1667, 0.1776], ["Si", 1.0, 0.5, 0.2188], ["Si", 0.1667, 0.8333, 0.2188], ["Si", 0.0, 0.0, 0.2188], ["Si", 0.1667, 0.3333, 0.2188], ["Si", 0.3333, 0.6667, 0.2188], ["Si", 0.3333, 0.1667, 0.2188], ["Si", 0.5, 0.5, 0.2188], ["Si", 0.6667, 0.8333, 0.2188], ["Si", 0.5, 1.0, 0.2188], ["Si", 0.6667, 0.3333, 0.2188], ["Si", 0.8333, 0.6667, 0.2188], ["Si", 0.8333, 0.1667, 0.2188], ["C", 0.1667, 0.6667, 0.2325], ["C", 0.3333, 0.0, 0.2325], ["C", 0.1667, 0.1667, 0.2325], ["C", 0.3333, 0.5, 0.2325], ["C", 0.5, 0.8333, 0.2325], ["C", 0.5, 0.3333, 0.2325], ["C", 0.6667, 0.6667, 0.2325], ["C", 0.8333, 0.0, 0.2325], ["C", 0.6667, 0.1667, 0.2325], ["C", 0.8333, 0.5, 0.2325], ["C", 0.0, 0.8333, 0.2325], ["C", 0.0, 0.3333, 0.2325], ["H", 0.1667, 0.6667, 0.2557], ["H", 0.3333, 0.0, 0.2557], ["H", 0.1667, 0.1667, 0.2557], ["H", 0.3333, 0.5, 0.2557], ["H", 0.5, 0.8333, 0.2557], ["H", 0.5, 0.3333, 0.2557], ["H", 0.6667, 0.6667, 0.2557], ["H", 0.8333, 0.0, 0.2557], ["H", 0.6667, 0.1667, 0.2557], ["H", 0.8333, 0.5, 0.2557], ["H", 0.0, 0.8333, 0.2557], ["H", 0.0, 0.3333, 0.2557], ["O", 0.1642, 0.6023, 0.8608], ["Si", 0.1616, 0.1211, 0.6526], ["Si", 0.4015, 0.4195, 0.7851], ["O", 0.4164, 0.3481, 0.8149], ["Si", 0.1465, 0.8502, 0.6687], ["O", 0.5174, 0.0003, 0.6315], ["O", 0.3169, 0.388, 0.714], ["O", 0.1716, 0.6775, 0.9159], ["O", 0.6688, 0.0484, 0.8031], ["O", 0.0144, 0.8362, 0.748], ["O", 0.0288, 0.497, 0.6315], ["Si", 0.6882, 0.1761, 0.7126], ["O", 0.4849, 0.1466, 0.8942], ["O", 0.315, 0.1428, 0.733], ["Ti", 0.6903, 0.9115, 0.7211], ["Si", 0.234, 0.2791, 0.8937], ["Si", 0.2215, 0.4933, 0.8532], ["O", 0.1642, 0.4667, 0.6797], ["O", 0.1884, 0.9848, 0.7866], ["Ti", 0.4496, 0.266, 0.8458], ["O", 0.5315, 0.3652, 0.7042], ["O", 0.8442, 0.6626, 0.9026], ["O", 0.1684, 0.3535, 0.6289], ["O", 0.339, 0.1922, 0.9655], ["O", 0.5164, 0.0471, 0.708], ["Si", 0.6821, 0.5745, 0.6525], ["O", 0.9628, 0.2647, 0.7849], ["O", 0.3136, 0.6714, 0.9644], ["O", 0.8273, 0.9668, 0.9191], ["O", 0.281, 0.8295, 0.6786], ["O", 0.079, 0.778, 0.871], ["O", 0.907, 0.8636, 0.8009], ["O", 0.3172, 0.6382, 0.6329], ["Si", 0.6568, 0.1324, 0.8313], ["O", 0.2307, 0.4204, 0.8829], ["O", 0.8179, 0.6703, 0.6307], ["O", 0.6293, 0.4305, 0.9219], ["O", 0.0249, 0.0802, 0.7625], ["O", 0.0221, 0.0271, 0.6311], ["O", 0.6363, 0.6653, 0.6745], ["Si", 0.959, 0.8066, 0.8854], ["O", 0.3859, 0.5911, 0.841], ["Ti", 0.6846, 0.1641, 0.6458], ["Si", 0.8407, 0.9006, 0.8296], ["Si", 0.344, 0.3379, 0.9527], ["O", 0.7434, 0.4935, 0.6732], ["O", 0.4371, 0.8005, 0.8039], ["O", 0.6639, 0.7982, 0.8277], ["Ti", 0.6448, 0.847, 0.9286], ["O", 0.2824, 0.8407, 0.7341], ["O", 0.6559, 0.8385, 0.9665], ["O", 0.357, 0.338, 0.9185], ["Ti", 0.301, 0.9948, 0.7556], ["O", 0.7546, 0.2293, 0.6806], ["O", 0.4818, 0.3903, 0.7584], ["Si", 0.7218, 0.6021, 0.9279], ["O", 0.1243, 0.2076, 0.6769], ["O", 0.3535, 0.8684, 0.8786], ["O", 0.4732, 0.7829, 0.7025], ["O", 0.7975, 0.648, 0.9606], ["Si", 0.1608, 0.3366, 0.6999], ["O", 0.6637, 0.3081, 0.6292], ["Si", 0.0702, 0.2498, 0.7622], ["Si", 0.6251, 0.3177, 0.898], ["O", 0.1994, 0.3387, 0.9649], ["O", 0.6204, 0.0379, 0.861], ["O", 0.0276, 0.528, 0.9639], ["O", 0.8887, 0.8568, 0.8598], ["O", 0.1935, 0.017, 0.6727], ["O", 0.5715, 0.9677, 0.9155], ["O", 0.6128, 0.3838, 0.8667], ["Si", 0.9119, 0.7666, 0.7193], ["O", 0.7689, 0.1034, 0.7291], ["O", 0.9119, 0.0773, 0.8297], ["O", 0.5388, 0.4962, 0.6309], ["O", 0.4679, 0.0291, 0.7714], ["O", 0.1073, 0.3642, 0.8324], ["O", 0.0435, 0.9245, 0.9108], ["Si", 0.9953, 0.0264, 0.9275], ["O", 0.7412, 0.274, 0.9101], ["O", 0.8364, 0.1695, 0.6281], ["O", 0.0091, 0.0185, 0.9625], ["O", 0.6429, 0.818, 0.6281], ["Si", 0.1705, 0.6718, 0.9507], ["O", 0.5932, 0.8695, 0.7565], ["Si", 0.9506, 0.2418, 0.8201], ["O", 0.0586, 0.2965, 0.7287], ["Si", 0.1923, 0.7318, 0.8823], ["O", 0.6735, 0.3115, 0.966], ["O", 0.1696, 0.8135, 0.9642], ["O", 0.522, 0.1618, 0.8284], ["Si", 0.5062, 0.006, 0.8871], ["O", 0.1343, 0.8138, 0.6337], ["Si", 0.7052, 0.4504, 0.7074], ["Ti", 0.573, 0.7883, 0.6644], ["O", 0.3061, 0.1914, 0.6312], ["O", 0.7267, 0.3313, 0.7261], ["O", 0.0848, 0.1799, 0.9113], ["Si", 0.4969, 0.6972, 0.8164], ["O", 0.5183, 0.0232, 0.9655], ["O", 0.8243, 0.8553, 0.7186], ["O", 0.4864, 0.5921, 0.79], ["O", 0.7048, 0.9525, 0.6792], ["Si", 0.0265, 0.9405, 0.7756], ["Si", 0.3876, 0.8733, 0.7065], ["Si", 0.5401, 0.9343, 0.7823], ["O", 0.8245, 0.165, 0.9647], ["Si", 0.1671, 0.4898, 0.645], ["O", 0.0056, 0.7697, 0.6905], ["Si", 0.4059, 0.3165, 0.7278], ["Ti", 0.6791, 0.1688, 0.9453], ["O", 0.7941, 0.5985, 0.7256], ["O", 0.8226, 0.2679, 0.833], ["O", 0.2336, 0.3497, 0.7749], ["O", 0.2826, 0.2096, 0.8677], ["O", 0.4835, 0.4818, 0.9662], ["O", 0.6196, 0.6721, 0.9197]]}, "definitions": "The barrier for holes is the channel's valence edge less the insulator's, and that for electrons is the insulator's conduction edge less the channel's. By our own rule, the glass's valence edge passes over one filled level for every 20 anions, which in oxides usually puts it 0.2 to 0.7 eV under the highest, and with nitrogen can put it further. Its conduction edge passes over up to as many empty levels that are spread over fewer than ten atoms.", "run_times": ["r²SCAN and HSE06 on the channel's crystal (8 atoms): 8 s on 16 vCPUs (Intel Xeon).", "melt, quench and vibrations of the glass with PET-MAD, 6 runs (120 atoms): 1,881 to 2,859 s each on 4 vCPUs (AMD EPYC).", "r²SCAN relaxation of the glass in the DFT code, 6 runs (120 atoms): 203 to 392 s each on 16 vCPUs (AMD EPYC).", "levels of the glass in the DFT code, once with HSE06 and twice with dielectric-dependent PBE0, 6 runs (120 atoms): 291 to 526 s each on 16 vCPUs (AMD EPYC, Intel Xeon).", "melt and quench of the insulator on the channel with PET-MAD, 10 runs (285 atoms): 1,170 to 2,251 s each on 16 vCPUs (AMD EPYC).", "r²SCAN relaxation of the stack in the DFT code, 10 runs (381 atoms): 179 to 262 s each on 16 vCPUs (AMD EPYC, Intel Xeon)."]}